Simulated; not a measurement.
{"series": "Ions by the loss of X from Mo(NtBu)2X, in the gas", "what_changes": "the ligand X", "about": "These values are gathered from the members' own records, and the series may have further members that aren't given here. A pair of members is compared in the methods that have both. The methods disagree on it if two put it in opposite orders, each by more than any stated margin, and it's otherwise too close to tell if one is within that margin. Signs are counted likewise. A percentage is null where the mean size is within the margin. Agreement between methods doesn't show that they're right.", "quantities": [{"quantity": "the threshold at 0 K of dissociative attachment, with the electron on what is lost, in eV", "methods_and_checks": ["A threshold is the least energy that an electron has to bring for the parts at rest, with no barrier or resonance calculated, and a negative one means that the step gives out energy. Single points in PySCF, in a triple-zeta basis with diffuse functions (quadruple zeta for CCSD(T)), on ωB97X-D3(BJ) structures, with a shared spin–orbit shift and, unless the value is vertical, zero-point energy. A member may never have been made. Each ion has the lowest form that any start reached. Other isomers weren't searched for, and may lie lower. Thresholds of attachment aren't checked against measurements."], "members": [{"member": "e⁻ + Mo(NtBu)2H → Mo(NtBu)2 + H⁻ (X = H)", "note": "The methods disagree on the spin of Mo(NtBu)2: the singlet is lower in B2GP-PLYP-D3(BJ), by up to 0.08 eV. The relaxed Mo(NtBu)2 is taken as the triplet in every method.", "ωB97M-V": 2.37, "PBE0-D3(BJ)": 2.43, "r²SCAN-D4": 2.41, "B2GP-PLYP-D3(BJ)": 2.68}, {"member": "e⁻ + Mo(NtBu)2Me → Mo(NtBu)2 + CH3⁻ (X = Me)", "note": "The methods disagree on the spin of Mo(NtBu)2: the singlet is lower in B2GP-PLYP-D3(BJ), by up to 0.08 eV. The relaxed Mo(NtBu)2 is taken as the triplet in every method.", "ωB97M-V": 2.9, "PBE0-D3(BJ)": 2.98, "r²SCAN-D4": 2.94, "B2GP-PLYP-D3(BJ)": 3.1}, {"member": "e⁻ + Mo(NtBu)2Cl → Mo(NtBu)2 + Cl⁻ (X = Cl)", "note": "The methods disagree on the spin of Mo(NtBu)2: the singlet is lower in B2GP-PLYP-D3(BJ), by up to 0.08 eV. The relaxed Mo(NtBu)2 is taken as the triplet in every method. In the reference determinant of B2GP-PLYP-D3(BJ), Mo(NtBu)2Cl is a mixture of spins (⟨S²⟩ is 0.91, against 0.75 for a pure doublet), which makes B2GP-PLYP-D3(BJ) less sure.", "ωB97M-V": 1.18, "PBE0-D3(BJ)": 1.23, "r²SCAN-D4": 1.25, "B2GP-PLYP-D3(BJ)": 1.3}, {"member": "e⁻ + Mo(NtBu)2Br → Mo(NtBu)2 + Br⁻ (X = Br)", "note": "The methods disagree on the spin of Mo(NtBu)2: the singlet is lower in B2GP-PLYP-D3(BJ), by up to 0.08 eV. The relaxed Mo(NtBu)2 is taken as the triplet in every method. In the reference determinant of B2GP-PLYP-D3(BJ), Mo(NtBu)2Br is a mixture of spins (⟨S²⟩ is 0.91, against 0.75 for a pure doublet), which makes B2GP-PLYP-D3(BJ) less sure.", "ωB97M-V": 0.85, "PBE0-D3(BJ)": 0.91, "r²SCAN-D4": 0.91, "B2GP-PLYP-D3(BJ)": 1.03}, {"member": "e⁻ + Mo(NtBu)2(NH2) → Mo(NtBu)2 + NH2⁻ (X = NH2, amido)", "note": "The methods disagree on the spin of Mo(NtBu)2: the singlet is lower in B2GP-PLYP-D3(BJ), by up to 0.08 eV. The relaxed Mo(NtBu)2 is taken as the triplet in every method.", "ωB97M-V": 3.41, "PBE0-D3(BJ)": 3.44, "r²SCAN-D4": 3.41, "B2GP-PLYP-D3(BJ)": 3.51}, {"member": "e⁻ + Mo(NtBu)2(NMe2) → Mo(NtBu)2 + NMe2⁻ (X = NMe2, dimethylamido)", "note": "The methods disagree on the spin of Mo(NtBu)2: the singlet is lower in B2GP-PLYP-D3(BJ), by up to 0.08 eV. The relaxed Mo(NtBu)2 is taken as the triplet in every method.", "ωB97M-V": 3.15, "PBE0-D3(BJ)": 3.14, "r²SCAN-D4": 3.1, "B2GP-PLYP-D3(BJ)": 3.38}, {"member": "e⁻ + Mo(NtBu)2(OH) → Mo(NtBu)2 + OH⁻ (X = OH, hydroxo)", "note": "The methods disagree on the spin of Mo(NtBu)2: the singlet is lower in B2GP-PLYP-D3(BJ), by up to 0.08 eV. The relaxed Mo(NtBu)2 is taken as the triplet in every method.", "ωB97M-V": 3.12, "PBE0-D3(BJ)": 3.14, "r²SCAN-D4": 3.17, "B2GP-PLYP-D3(BJ)": 3.13}], "agreement": {"margin": 0.05, "all methods": {"on_each_member's_sign": {"agree": 7, "disagree": 0}, "on_each_pair's_order": {"agree": 19, "disagree": 1, "too_close_to_tell": 1}}, "PBE0-D3(BJ) against ωB97M-V": {"on_each_member's_sign": {"agree": 7, "disagree": 0}, "on_each_pair's_order": {"agree": 20, "disagree": 0, "too_close_to_tell": 1}, "mean_difference": 0.0414, "mean_absolute_difference_as_percent_of_the_mean_size": 1.8, "mean_absolute_difference_in_changes_between_members_as_percent_of_their_mean_size": 3.1}, "r²SCAN-D4 against ωB97M-V": {"on_each_member's_sign": {"agree": 7, "disagree": 0}, "on_each_pair's_order": {"agree": 20, "disagree": 0, "too_close_to_tell": 1}, "mean_difference": 0.03, "mean_absolute_difference_as_percent_of_the_mean_size": 1.8, "mean_absolute_difference_in_changes_between_members_as_percent_of_their_mean_size": 4.0}, "B2GP-PLYP-D3(BJ) against ωB97M-V": {"on_each_member's_sign": {"agree": 7, "disagree": 0}, "on_each_pair's_order": {"agree": 19, "disagree": 0, "too_close_to_tell": 2}, "mean_difference": 0.164, "mean_absolute_difference_as_percent_of_the_mean_size": 6.8, "mean_absolute_difference_in_changes_between_members_as_percent_of_their_mean_size": 10.0}}}, {"quantity": "the threshold at 0 K of dissociative ionisation, in eV", "methods_and_checks": ["A threshold is the least energy that an electron has to bring for the parts at rest, with no barrier or resonance calculated, and a negative one means that the step gives out energy. Single points in PySCF, in a triple-zeta basis with diffuse functions (quadruple zeta for CCSD(T)), on ωB97X-D3(BJ) structures, with a shared spin–orbit shift and, unless the value is vertical, zero-point energy. A member may never have been made. Each ion has the lowest form that any start reached. Other isomers weren't searched for, and may lie lower. The check that follows covers only the members that are marked as within it. On 16 measured thresholds of dissociative ionisation (of halomethanes, three hydrides and three carbonyls), ωB97M-V is off by a mean of 0.25 eV (2.1%), which passes the limit of 3% that was set beforehand, as do its trends."], "members": [{"member": "e⁻ + Mo(NtBu)2H → Mo(NtBu)2⁺ + H + 2 e⁻ (X = H)", "note": "In the reference determinant of B2GP-PLYP-D3(BJ), Mo(NtBu)2⁺ is a mixture of spins (⟨S²⟩ is 1.30, against 0.75 for a pure doublet), which makes B2GP-PLYP-D3(BJ) less sure.", "ωB97M-V": 9.39, "PBE0-D3(BJ)": 9.16, "r²SCAN-D4": 9.21, "B2GP-PLYP-D3(BJ)": 9.65}, {"member": "e⁻ + Mo(NtBu)2Me → Mo(NtBu)2⁺ + CH3 + 2 e⁻ (X = Me)", "note": "In the reference determinant of B2GP-PLYP-D3(BJ), Mo(NtBu)2⁺ is a mixture of spins (⟨S²⟩ is 1.30, against 0.75 for a pure doublet), which makes B2GP-PLYP-D3(BJ) less sure.", "ωB97M-V": 9.21, "PBE0-D3(BJ)": 9.05, "r²SCAN-D4": 8.94, "B2GP-PLYP-D3(BJ)": 9.51}, {"member": "e⁻ + Mo(NtBu)2Cl → Mo(NtBu)2⁺ + Cl + 2 e⁻ (X = Cl)", "note": "In the reference determinant of B2GP-PLYP-D3(BJ), Mo(NtBu)2Cl is a mixture of spins (⟨S²⟩ is 0.91, against 0.75 for a pure doublet), which makes B2GP-PLYP-D3(BJ) less sure. In the reference determinant of B2GP-PLYP-D3(BJ), Mo(NtBu)2⁺ is a mixture of spins (⟨S²⟩ is 1.30, against 0.75 for a pure doublet), which makes B2GP-PLYP-D3(BJ) less sure.", "ωB97M-V": 11.01, "PBE0-D3(BJ)": 10.89, "r²SCAN-D4": 10.95, "B2GP-PLYP-D3(BJ)": 11.26}, {"member": "e⁻ + Mo(NtBu)2Br → Mo(NtBu)2⁺ + Br + 2 e⁻ (X = Br)", "note": "In the reference determinant of B2GP-PLYP-D3(BJ), Mo(NtBu)2Br is a mixture of spins (⟨S²⟩ is 0.91, against 0.75 for a pure doublet), which makes B2GP-PLYP-D3(BJ) less sure. In the reference determinant of B2GP-PLYP-D3(BJ), Mo(NtBu)2⁺ is a mixture of spins (⟨S²⟩ is 1.30, against 0.75 for a pure doublet), which makes B2GP-PLYP-D3(BJ) less sure.", "ωB97M-V": 10.33, "PBE0-D3(BJ)": 10.31, "r²SCAN-D4": 10.37, "B2GP-PLYP-D3(BJ)": 10.72}, {"member": "e⁻ + Mo(NtBu)2(NH2) → Mo(NtBu)2⁺ + NH2 + 2 e⁻ (X = NH2, amido)", "note": "In the reference determinant of B2GP-PLYP-D3(BJ), Mo(NtBu)2⁺ is a mixture of spins (⟨S²⟩ is 1.30, against 0.75 for a pure doublet), which makes B2GP-PLYP-D3(BJ) less sure.", "ωB97M-V": 10.33, "PBE0-D3(BJ)": 10.12, "r²SCAN-D4": 10.08, "B2GP-PLYP-D3(BJ)": 10.61}, {"member": "e⁻ + Mo(NtBu)2(NMe2) → Mo(NtBu)2⁺ + NMe2 + 2 e⁻ (X = NMe2, dimethylamido)", "note": "In the reference determinant of B2GP-PLYP-D3(BJ), Mo(NtBu)2⁺ is a mixture of spins (⟨S²⟩ is 1.30, against 0.75 for a pure doublet), which makes B2GP-PLYP-D3(BJ) less sure.", "ωB97M-V": 9.87, "PBE0-D3(BJ)": 9.69, "r²SCAN-D4": 9.63, "B2GP-PLYP-D3(BJ)": 10.29}, {"member": "e⁻ + Mo(NtBu)2(OH) → Mo(NtBu)2⁺ + OH + 2 e⁻ (X = OH, hydroxo)", "note": "In the reference determinant of B2GP-PLYP-D3(BJ), Mo(NtBu)2⁺ is a mixture of spins (⟨S²⟩ is 1.30, against 0.75 for a pure doublet), which makes B2GP-PLYP-D3(BJ) less sure.", "ωB97M-V": 11.08, "PBE0-D3(BJ)": 10.86, "r²SCAN-D4": 10.91, "B2GP-PLYP-D3(BJ)": 11.32}], "agreement": {"margin": 0.05, "all methods": {"on_each_member's_sign": {"agree": 7, "disagree": 0}, "on_each_pair's_order": {"agree": 19, "disagree": 0, "too_close_to_tell": 2}}, "PBE0-D3(BJ) against ωB97M-V": {"on_each_member's_sign": {"agree": 7, "disagree": 0}, "on_each_pair's_order": {"agree": 19, "disagree": 0, "too_close_to_tell": 2}, "mean_difference": -0.163, "mean_absolute_difference_as_percent_of_the_mean_size": 1.6, "mean_absolute_difference_in_changes_between_members_as_percent_of_their_mean_size": 9.5}, "r²SCAN-D4 against ωB97M-V": {"on_each_member's_sign": {"agree": 7, "disagree": 0}, "on_each_pair's_order": {"agree": 19, "disagree": 0, "too_close_to_tell": 2}, "mean_difference": -0.161, "mean_absolute_difference_as_percent_of_the_mean_size": 1.7, "mean_absolute_difference_in_changes_between_members_as_percent_of_their_mean_size": 14.8}, "B2GP-PLYP-D3(BJ) against ωB97M-V": {"on_each_member's_sign": {"agree": 7, "disagree": 0}, "on_each_pair's_order": {"agree": 20, "disagree": 0, "too_close_to_tell": 1}, "mean_difference": 0.306, "mean_absolute_difference_as_percent_of_the_mean_size": 3.0, "mean_absolute_difference_in_changes_between_members_as_percent_of_their_mean_size": 9.2}}}, {"quantity": "the threshold at 0 K of dissociative attachment, with the electron on what remains, in eV", "methods_and_checks": ["A threshold is the least energy that an electron has to bring for the parts at rest, with no barrier or resonance calculated, and a negative one means that the step gives out energy. Single points in PySCF, in a triple-zeta basis with diffuse functions (quadruple zeta for CCSD(T)), on ωB97X-D3(BJ) structures, with a shared spin–orbit shift and, unless the value is vertical, zero-point energy. A member may never have been made. Each ion has the lowest form that any start reached. Other isomers weren't searched for, and may lie lower. Thresholds of attachment aren't checked against measurements."], "members": [{"member": "e⁻ + Mo(NtBu)2H → Mo(NtBu)2⁻ + H (X = H)", "ωB97M-V": 1.74, "PBE0-D3(BJ)": 1.71, "r²SCAN-D4": 1.82, "B2GP-PLYP-D3(BJ)": 2.09}, {"member": "e⁻ + Mo(NtBu)2Me → Mo(NtBu)2⁻ + CH3 (X = Me)", "ωB97M-V": 1.56, "PBE0-D3(BJ)": 1.6, "r²SCAN-D4": 1.55, "B2GP-PLYP-D3(BJ)": 1.95}, {"member": "e⁻ + Mo(NtBu)2Cl → Mo(NtBu)2⁻ + Cl (X = Cl)", "note": "In the reference determinant of B2GP-PLYP-D3(BJ), Mo(NtBu)2Cl is a mixture of spins (⟨S²⟩ is 0.91, against 0.75 for a pure doublet), which makes B2GP-PLYP-D3(BJ) less sure.", "ωB97M-V": 3.36, "PBE0-D3(BJ)": 3.44, "r²SCAN-D4": 3.56, "B2GP-PLYP-D3(BJ)": 3.7}, {"member": "e⁻ + Mo(NtBu)2Br → Mo(NtBu)2⁻ + Br (X = Br)", "note": "In the reference determinant of B2GP-PLYP-D3(BJ), Mo(NtBu)2Br is a mixture of spins (⟨S²⟩ is 0.91, against 0.75 for a pure doublet), which makes B2GP-PLYP-D3(BJ) less sure.", "ωB97M-V": 2.68, "PBE0-D3(BJ)": 2.86, "r²SCAN-D4": 2.98, "B2GP-PLYP-D3(BJ)": 3.16}, {"member": "e⁻ + Mo(NtBu)2(NH2) → Mo(NtBu)2⁻ + NH2 (X = NH2, amido)", "ωB97M-V": 2.68, "PBE0-D3(BJ)": 2.67, "r²SCAN-D4": 2.69, "B2GP-PLYP-D3(BJ)": 3.05}, {"member": "e⁻ + Mo(NtBu)2(NMe2) → Mo(NtBu)2⁻ + NMe2 (X = NMe2, dimethylamido)", "ωB97M-V": 2.22, "PBE0-D3(BJ)": 2.23, "r²SCAN-D4": 2.24, "B2GP-PLYP-D3(BJ)": 2.73}, {"member": "e⁻ + Mo(NtBu)2(OH) → Mo(NtBu)2⁻ + OH (X = OH, hydroxo)", "ωB97M-V": 3.43, "PBE0-D3(BJ)": 3.41, "r²SCAN-D4": 3.52, "B2GP-PLYP-D3(BJ)": 3.76}], "agreement": {"margin": 0.05, "all methods": {"on_each_member's_sign": {"agree": 7, "disagree": 0}, "on_each_pair's_order": {"agree": 19, "disagree": 0, "too_close_to_tell": 2}}, "PBE0-D3(BJ) against ωB97M-V": {"on_each_member's_sign": {"agree": 7, "disagree": 0}, "on_each_pair's_order": {"agree": 19, "disagree": 0, "too_close_to_tell": 2}, "mean_difference": 0.0357, "mean_absolute_difference_as_percent_of_the_mean_size": 2.1, "mean_absolute_difference_in_changes_between_members_as_percent_of_their_mean_size": 9.5}, "r²SCAN-D4 against ωB97M-V": {"on_each_member's_sign": {"agree": 7, "disagree": 0}, "on_each_pair's_order": {"agree": 19, "disagree": 0, "too_close_to_tell": 2}, "mean_difference": 0.0986, "mean_absolute_difference_as_percent_of_the_mean_size": 4.0, "mean_absolute_difference_in_changes_between_members_as_percent_of_their_mean_size": 14.8}, "B2GP-PLYP-D3(BJ) against ωB97M-V": {"on_each_member's_sign": {"agree": 7, "disagree": 0}, "on_each_pair's_order": {"agree": 20, "disagree": 0, "too_close_to_tell": 1}, "mean_difference": 0.396, "mean_absolute_difference_as_percent_of_the_mean_size": 15.7, "mean_absolute_difference_in_changes_between_members_as_percent_of_their_mean_size": 9.2}}}]}